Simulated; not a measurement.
{"formula": "Na6OSI2", "space_group": "Fm-3m", "property": "relaxed structure and formation energy", "method": {"name": "r²SCAN", "program": "dft", "known_error": "On compounds other than oxides and halides in our tests, it missed measured formation enthalpies by 0.06 eV per atom and volumes by 1.6% on average. Its competing phases and elements may have used any of our builds. Put on one zero, their energies agreed within 0.13 meV per atom in nine of ten, but about one magnetic run in fifty ended in another state."}, "notes": ["A learned potential took the relaxation's first steps, and DFT finished it. No distortion of lower symmetry was looked for, except any that an order of spins or orbitals brings, so the crystal may be unstable against one.", "The values with spin–orbit coupling rest on a further run, with no atom moved. All the others leave it out.", "The hull is built from a list of measured and predicted phases of these elements, in the same method. Most of those were relaxed by a learned potential and then loosely by DFT, which in a few left the potential's cell as it was.", "Our list of phases has no other structure of this formula, so none was compared.", "The gap in r²SCAN is typically 20 to 30% too narrow, by our tests."], "structure": {"cell": {"a": 9.909}, "sites": [["Na", "24e", 0.2309, 0, 0], ["O", "4a", 0, 0, 0], ["S", "4b", 0.5, 0.5, 0.5], ["I", "8c", 0.25, 0.25, 0.25]], "relaxed_in": "r²SCAN", "before_relaxation": {"source": "a calculated one from the Open Quantum Materials Database", "space_group": "Fm-3m", "cell": {"a": 9.954}, "sites": [["Na", "24e", 0.2313, 0, 0], ["O", "4a", 0, 0, 0], ["S", "4b", 0.5, 0.5, 0.5], ["I", "8c", 0.25, 0.25, 0.25]]}}, "values": {"formation_energy_eV_per_atom": -1.377, "energy_above_hull_meV_per_atom": 25, "cohesive_energy_eV_per_atom": 2.85, "band_gap_eV": 2.95, "gap_is_direct": true, "least_direct_gap_eV": 2.95, "density_g_per_cm3": 3.0, "volume_Å3_per_atom": 24.32, "magnetic_order": "none", "formation_energy_with_spin_orbit_eV_per_atom": -1.371, "band_gap_with_spin_orbit_eV": 2.9, "least_direct_gap_with_spin_orbit_eV": 2.9, "dimensions_of_bonding": 3, "is_polar": false, "nearest_neighbours_Å": {"Na–O": 2.29, "Na–S": 2.67, "Na–I": 3.51}, "neighbours": {"Na": "1 O at 2.29 Å, 1 S at 2.67 Å (O–Na–S 180°), 4 Na at 3.24 Å and 4 I at 3.51 Å [NaOSI₄ octahedron, angles 87 to 93°]", "O": "6 Na at 2.29 Å", "S": "6 Na at 2.67 Å", "I": "12 Na at 3.51 Å"}, "lowest_mixture_of_other_formulas": [{"formula": "Na4OI2", "space_group": "I4/mmm", "share_of_atoms": 0.7, "formation_energy_eV_per_atom": -1.457, "structure_is_from": "the Materials Project"}, {"formula": "Na2S", "space_group": "Fm-3m", "share_of_atoms": 0.3, "formation_energy_eV_per_atom": -1.274, "structure_is_from": "the Materials Project"}], "energy_above_that_mixture_meV_per_atom": 25}, "notes_on_the_results": {"notes": ["Through its 1 O, 1 S and 4 I, Na shares faces with 8 Na, edges with 4 Na, and corners with 22 Na (Na–O/S/I–Na 120 to 180°).", "The formation energy is relative to bcc Na, O₂ molecules, orthorhombic S₈ and solid I₂.", "No moments survive from a start with parallel spins.", "The band gap is direct, at Γ."]}, "run_times": {"relaxation_and_ground_state": ["The learned potential PET-MAD, first guess at the structure, which DFT may not use (10 atoms): 13 s on 4 vCPUs (AMD EPYC).", "r²SCAN single point, 2 runs (10 atoms): 6 s (3×3×3 k-mesh) and 11 s (4×4×4 k-mesh, spin-polarised) on 4 vCPUs (Intel Xeon).", "r²SCAN relaxation, 2 runs (10 atoms): 12 s (4×4×4 k-mesh, 5 steps) and 15 s (6×6×6 k-mesh, 2 steps) on 4 vCPUs (Intel Xeon).", "r²SCAN single point with band energies, 2 runs (10 atoms, 4×4×4 k-mesh): 7 s (bands at 2 k-points) and 11 s (bands at 20 k-points) on 4 vCPUs (Intel Xeon).", "r²SCAN+SOC single point with band energies (10 atoms, 3×3×3 k-mesh, bands at 6 k-points): 13 s on 4 vCPUs (Intel Xeon).", "Together these used 5.9 vCPU-minutes."]}}